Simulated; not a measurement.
{"formula": "Ta4Co5As5", "space_group": "I-4", "property": "point defect", "of": {"defect": "Te on As's site", "site": ["As", "2c", 0, 0.5, 0.25]}, "method": {"name": "r²SCAN supercell at one k-point, searched from several starting structures in PBEsol, corrected for its size, and set against HSE06's band edges", "program": "VASP 6.6.1, with our DFT code for the band edges and the permittivity, and pydefect 0.10.1 for the correction"}, "notes": ["Only the nearest neighbours are listed, so longer bonds may be left out. HSE06 may make the gap of a non-magnetic compound of Co far too wide, as it does pyrite's by over 1 eV, so levels may lie nearer one edge or both than is given. The edges' error also passes into the formation energies of charged states, and of those with a shallow or localised carrier.", "The remaining notes are on the crystal's structure and ground state.", "The gap in r²SCAN is typically 20 to 30% too narrow, by our tests."], "caution": "Some of these results are doubtful; see the notes after them.", "values": {"host_band_gap_eV": 1.89, "stable_charges": [1, 0], "transition_levels": [{"charges": "+1/0", "above_valence_band_eV": 1.83, "below_conduction_band_eV": 0.05, "kind": "shallow donor"}], "formation_energy_with_fermi_level_at_valence_band_top_eV": {"+1": -0.74, "0": 1.09}, "formation_energy_with_fermi_level_in_mid_gap_eV": 0.2, "growth_for_these_energies": {"favours_the_defect": "most", "chemical_potentials_from_elements_at_0_K_eV": {"Te": -0.59, "As": -0.91}, "in_equilibrium_with": ["elemental Co", "solid TaCo from the Materials Project", "solid CoTaTe₂ from Alexandria"]}}, "structure": {"cell": {"a": 8.854, "c": 5.656}, "sites": [["Ta", "8g", 0.0979, 0.2003, 0.2517], ["Co", "2a", 0, 0, 0], ["Co", "8g", 0.1061, 0.7095, 0.4876], ["As", "2c", 0, 0.5, 0.25], ["As", "8g", 0.0946, 0.2124, 0.7512]], "relaxed_in": "r²SCAN", "starting_structure": "a calculated one from the Open Quantum Materials Database"}, "ground_state": {"method": "r²SCAN", "program": "our DFT code", "energy_above_hull_meV_per_atom": 0, "magnetic_order": "none"}, "notes_on_the_results": {"notes": ["Charges from +1 to −1 were calculated, in a supercell of 56 atoms whose images lie 10.5 Å apart. There, at one mean-value k-point, away from Γ, VASP relaxed eleven defect structures with PBEsol, and then, with r²SCAN, the best at each charge that the defect held. A relaxation stops, often at its first step in the second functional, once it is predicted to gain under 4 meV more in the first or 8 meV in the second, and that gain is counted. One that runs out of steps may have up to 50 meV left. The size correction (after Kumagai and Oba) uses a static permittivity of 25. Of two sites it is on the one that is lowest at a charge of +1, by 0.34 eV in PBEsol. Its other charges were started only there, and on another site its levels may differ.", "Aligned by the mean electrostatic potential, HSE06's valence-band top lies 0.51 eV below r²SCAN's, and its conduction-band bottom 0.03 eV above r²SCAN's, whose gap is 1.34 eV with the supercell's settings. These values leave out spin–orbit coupling, which narrows the ground state's gap by 0.02 eV. Unless it is said below, a deep level stays put while those edges move, so its depth changes by that edge's shift.", "The level (+1/0) is shallow: no deeper state of its electron was found by a search that began in PBEsol, and a hydrogen-like model with a calculated band mass of 2.3 free-electron masses binds it by roughly 0.051 eV.", "At a charge of +1, it has 4 Co at 2.50 Å and 4 Ta at 2.86 Å, where As had 4 Co at 2.48 Å and 4 Ta at 2.79 Å.", "This method can miss carriers that trap themselves on low-spin Co in its oxides, so it may miss one on Co here, and a shallow level may in truth be deep. At a charge of −1 the extra electrons spread widely from each of the search's usual starting structures that settled in PBEsol, whose conduction band lies too low. So four distorted starting structures were relaxed again at a k-point where that band lies 0.22 eV higher. None gave a settled structure with those electrons localised in the gap. A DX centre isn't ruled out.", "With the Fermi level less than 0.74 eV above the valence-band top its energy is below zero, so it would form until it had pushed the Fermi level back."], "on_the_method": {"known_error": "Twenty donors' levels were 0.15 eV from measured ones on average, but the seven deeper than 0.1 eV were 0.4 off and the worst 1.4; formation energies were 0.5 eV off for Schottky and Frenkel pairs, nearly all in halides, and a like calculation of neutral oxygen vacancies was 0.8 eV off."}}, "run_times": {"this_property": ["Our DFT code, r²SCAN single point (14 atoms, 45 k-points): 15 s on 4 vCPUs (AMD EPYC).", "Our DFT code, HSE06 single point with band energies (14 atoms, 81 k-points, bands at 7 k-points): 3.9 min on 16 vCPUs (AMD EPYC).", "Our DFT code, r²SCAN single point with band energies (14 atoms, 5×5×5 k-mesh, bands at 4 k-points): 26 s on 4 vCPUs (AMD EPYC).", "Our DFT code, r²SCAN DFPT Γ-point phonons, permittivity and Born charges with their ground state (14 atoms, 96 k-points, further k-points of its own for the field's response): 77 s on 16 vCPUs (AMD EPYC).", "pydefect, finite-size charge corrections, 10 runs: 3 to 4 s each on 4 vCPUs (AMD EPYC), summing to 32 s.", "Its runs, timed or not, include those on the perfect crystal, and any on an element, but not those behind its hull of competing phases."]}}